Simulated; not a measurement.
{"formula": "Au7Sn", "space_group": "C2/m", "property": "Bader charges", "method": {"name": "r²SCAN, with Bader's analysis of the density", "program": "our DFT code", "known_error": "In our tests on over 100 crystals, our DFT code's and VASP's mean charges of an element differed by 0.01 e in the median, and by about 0.3 e at most, in perchlorates, where our DFT code's match a calculation with all the electrons."}, "notes": ["Sites are numbered by element in the order of the structure's list, and are given only where an element's atoms differ by 0.05 e or more.", "A Bader charge is not an oxidation state: in a salt it's usually smaller, and in an alloy it also counts how the atoms share the space.", "Our own script averages the atoms' charges, and gives any maximum of the density on a bond between two like atoms of a non-metal or metalloid to those atoms.", "Electrons between the atoms, as in an electride, count as an atom's unless the density has a maximum there.", "The values leave out spin–orbit coupling."], "structure": {"cell": {"a": 9.425, "b": 4.186, "c": 8.19, "beta": 115.54}, "sites": [["Au", "2a", 0, 0, 0], ["Au", "4i", 0.2456, 0, 0.3691], ["Au", "4i", 0.2522, 0, 0.8788], ["Au", "4i", 0.4996, 0, 0.2472], ["Sn", "2c", 0, 0, 0.5]], "relaxed_in": "r²SCAN", "starting_structure": "a calculated one from the Alexandria database"}, "values": {"mean_charges_e": {"Au": -0.13, "Sn": 0.88}, "charges_of_unlike_sites_e": {"Au1": -0.02, "Au2": -0.21, "Au3": -0.07, "Au4": -0.15}, "mean_basin_volumes_Å3": {"Au": 18.4, "Sn": 16.8}}, "ground_state": {"method": "r²SCAN", "program": "our DFT code", "energy_above_hull_meV_per_atom": 40, "magnetic_order": "none"}, "notes_on_the_results": {"notes": ["The remaining notes are on the crystal's structure and ground state.", "The crystal's relaxation began in space group P-1 with 8 atoms in the primitive cell, and ended within 0.03 Å of the higher symmetry of space group C2/m."]}, "run_times": {"this_property": ["Our DFT code, r²SCAN single point with Bader charges (8 atoms, 600 k-points): 20 s on 16 vCPUs (AMD EPYC)."]}}